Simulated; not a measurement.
{"series": "Selective deposition: MoOF₄ [tetrafluorooxomolybdenum], after each inhibitor, on two surfaces. The first is bare TiN(100), and the second is amorphous SiO₂ with 4.1 OH per nm²", "what_changes": "the inhibitor", "about": "These values are gathered from the members' own records, and the series may have further members that aren't given here. A pair of members is compared in the methods that have both. The methods disagree on it if two put it in opposite orders, each by more than any stated margin, and it's otherwise too close to tell if one is within that margin. Signs are counted likewise. A percentage is null where the mean size is within the margin. Agreement between methods doesn't show that they're right.", "quantities": [{"quantity": "the inhibitor's binding energy on the first clean surface less that on the second, in eV, which is negative where the first binds it more strongly", "methods_and_checks": ["Plane-wave PAW DFT, on periodic slabs. Learned potentials quenched any glass and proposed the poses and paths, and r²SCAN+rVV10 refined the lowest, so it gives the structures, bond lengths and charges. The other functionals' energies are single points on those structures, with hybrids only where the slab has a gap. A lower pose or path may exist, and only a few sorts of first reaction were searched. This method's transition states missed our check against measurements: r²SCAN+rVV10 put 18 of 19, mostly of small molecules on silicon and metals, lower against the gas than experiments do, and was off by 0.38 eV on average (76% of their mean size, or 3.7 decades in a rate at 250 °C), and rev-vdW-DF2 by 0.30 eV (59%). A second check judged r²SCAN+rVV10's mean errors by pass marks that we fixed beforehand. Its measurements are mostly of small molecules, and its desorptions mostly of weakly bound ones, near 200 K. The 55 free-energy barriers to desorption from metals were 22% off, mostly too high, which passes, but is no better than guessing one value for all (rev-vdW-DF2 was 30% off, mostly too low, and misses). Without Au and Ag r²SCAN+rVV10's error is 32%, which would miss. The 31 on bare oxides and graphite were 18% off, which passes (rev-vdW-DF2 was 29% off, and misses). The 20 prefactors of desorption were 1.5 decades off, mostly too high, which only just passes, but is no better than guessing one value for all. The 16 free-energy barriers to a first reaction on metals were 26% off, mostly too low, which misses (rev-vdW-DF2 was 26% off, mostly too low, and misses). The 14 free-energy barriers to a layer's decomposition on metals were 51% off, mostly too high, which misses, and is no better than guessing one value for all (rev-vdW-DF2 was 50% off, and misses). The worst was four times too high, in a perfect layer that left its fragments no free site, and 3 more layers gave no value. The 10 chances that a precursor reacts at a collision were 4.2 decades off, too high in 8, which misses, and is no better than guessing one value for all (rev-vdW-DF2 was 4.0 decades off, too high in 8, and misses). About half of those references are our estimates from the dose that saturates a face, whereas the calculation is for its best site. The 12 chances that H₂ or CH₄ reacts at a collision with a metal were 1.6 decades off, too high in 12, which passes (rev-vdW-DF2 was 1.0 decades off, too high in 10, and passes). The 43 full layers' densities were 27% off, which misses. On metals the outcome was right for 42 of 43 molecules that react on heating, and 18 of 27 that leave whole, which misses. Another 5 of its slowest cases hadn't ended. No rate was checked for a precursor of Mo, Ru or Hf, on a native oxide, or for any precursor on a layer. These are calculated steps on ideal slabs, and no forecast of whether or where a film grows, even where the methods agree. A rule that we built on such steps called 22 of 50 published cases of selective deposition rightly (44%), where always saying “no selectivity” gets 25."], "members": [{"member": "AcOH [acetic acid]", "note": "Its binding on TiN(100) has these doubts. The program warned of the electronic state or energy of the bound molecule (density in vacuum).", "r²SCAN+rVV10": -0.11, "rev-vdW-DF2": 0.0, "optB88-vdW": 0.07}, {"member": "SiMe₂(NMe₂)₂ [bis(dimethylamino)dimethylsilane]", "r²SCAN+rVV10": -0.13, "rev-vdW-DF2": 0.06, "optB88-vdW": 0.05}, {"member": "SiMe₃(NMe₂) [(dimethylamino)trimethylsilane]", "r²SCAN+rVV10": -0.13, "rev-vdW-DF2": 0.08, "optB88-vdW": 0.14}]}]}